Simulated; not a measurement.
{"formula": "Mg2Al4Si5O18", "space_group": "P1", "property": "refractive index and optical absorption", "method": {"name": "r²SCAN by independent particles, moved to HSE06's gap, without excitons, local fields, phonons or spin–orbit coupling", "program": "dft", "known_error": "In our tests on 54 crystals with direct gaps over 1.2 eV, it missed the refractive index measured below the gap by 3% on average, while Abbe numbers were about a quarter too high, and absorption near the edge was often only half the measured."}, "notes": ["The onsets share the error of HSE06's gap. In our tests on 19 crystals other than halides to which it gave over 6 eV, HSE06 missed the measured gap, mostly an edge of absorption, by 0.65 eV on average, and was usually too narrow.", "The remaining notes are on the crystal's structure and ground state.", "The gap in r²SCAN is typically 20 to 30% too narrow, by our tests."], "structure": {"cell": {"a": 9.38, "b": 9.708, "c": 9.777, "alpha": 60.63, "beta": 89.94, "gamma": 89.95}, "sites": [["Mg", "1a", 0, 0, 0], ["Mg", "1a", 0.0002, 0.3357, 0.3388], ["Mg", "1a", 0.5022, 0.0008, 0.9989], ["Mg", "1a", 0.5029, 0.3334, 0.3428], ["Al", "1a", 0.0004, 0.1669, 0.1687], ["Al", "1a", 0.251, 0.4118, 0.5607], ["Al", "1a", 0.5017, 0.1668, 0.1694], ["Al", "1a", 0.5009, 0.1708, 0.6641], ["Al", "1a", 0.502, 0.6676, 0.17], ["Al", "1a", 0.7507, 0.0311, 0.5618], ["Al", "1a", 0.7501, 0.5553, 0.4062], ["Al", "1a", 0.9988, 0.6671, 0.1715], ["Si", "1a", -0.0001, 0.1702, 0.6653], ["Si", "1a", 0.2489, 0.5667, 0.0362], ["Si", "1a", 0.2494, 0.784, 0.2847], ["Si", "1a", 0.2507, 0.0452, 0.3986], ["Si", "1a", 0.2514, 0.2964, 0.9356], ["Si", "1a", 0.25, 0.936, 0.7678], ["Si", "1a", 0.7505, 0.2921, 0.7792], ["Si", "1a", 0.751, 0.7699, 0.9358], ["Si", "1a", 0.7523, 0.3966, 0.0483], ["Si", "1a", 0.753, 0.9371, 0.2823], ["O", "1a", 0.0957, 0.3163, 0.5451], ["O", "1a", 0.1037, 0.022, 0.7906], ["O", "1a", 0.1091, 0.1539, 0.3224], ["O", "1a", 0.1104, 0.1849, 0.0151], ["O", "1a", 0.1102, 0.8156, 0.1714], ["O", "1a", 0.1107, 0.5348, 0.147], ["O", "1a", 0.2408, 0.7489, 0.8893], ["O", "1a", 0.2432, 0.6081, 0.4241], ["O", "1a", 0.2481, 0.439, 0.9769], ["O", "1a", 0.2483, 0.9085, 0.3504], ["O", "1a", 0.2498, 0.9716, 0.5878], ["O", "1a", 0.2538, 0.3673, 0.7528], ["O", "1a", 0.3884, 0.014, 0.803], ["O", "1a", 0.3914, 0.1849, 0.0169], ["O", "1a", 0.3917, 0.5406, 0.1377], ["O", "1a", 0.3917, 0.8132, 0.1767], ["O", "1a", 0.3922, 0.1521, 0.3222], ["O", "1a", 0.3908, 0.3163, 0.5284], ["O", "1a", 0.6, 0.5248, 0.3205], ["O", "1a", 0.6071, 0.1545, 0.5291], ["O", "1a", 0.6087, 0.322, 0.1518], ["O", "1a", 0.6096, 0.0179, 0.1746], ["O", "1a", 0.6099, 0.8033, 0.0143], ["O", "1a", 0.6122, 0.1776, 0.8103], ["O", "1a", 0.7505, 0.4359, 0.6076], ["O", "1a", 0.7505, 0.8789, 0.752], ["O", "1a", 0.7526, 0.5843, 0.9802], ["O", "1a", 0.7543, 0.7541, 0.3438], ["O", "1a", 0.7589, 0.3458, 0.912], ["O", "1a", 0.7618, 0.9841, 0.416], ["O", "1a", 0.8914, 0.0219, 0.1662], ["O", "1a", 0.8932, 0.3202, 0.1572], ["O", "1a", 0.8933, 0.8037, 0.0131], ["O", "1a", 0.8986, 0.1831, 0.7983], ["O", "1a", 0.9005, 0.5224, 0.3214], ["O", "1a", 0.9061, 0.1434, 0.5438]], "relaxed_in": "r²SCAN", "starting_structure": "a calculated one from the Alexandria database"}, "values": {"refractive_index_at_long_wavelengths": 1.51, "electronic_permittivity": 2.27, "refractive_index_at_589_nm": 1.52, "refractive_index_at_589_nm_by_polarisation": {"nearly perpendicular to the bc plane": 1.51, "at 10° from b": 1.52, "nearly perpendicular to the ab plane": 1.52}, "birefringence_at_long_wavelengths": 0.01, "birefringence_at_589_nm": 0.011, "abbe_number": 80, "onset_of_direct_absorption_at_1_per_μm_eV": 7.37, "onset_above_band_gap_eV": 1.1, "onset_of_direct_absorption_at_10_per_μm_eV": 8.61, "direct_absorption_at_589_nm_per_μm": 0, "efficiency_of_an_ideal_solar_cell_0.5_μm_thick_by_direct_absorption_percent": 0.0}, "measured": ["Measured on Mg2Al4Si5O18 (cordierite, Cccm): refractive index 1.54 (approximate mean index).", "Measured on Mg2Al4Si5O18 (cordierite): refractive index 1.55 (at 589 nm, single value listed).", "Measured on Mg2Al4Si5O18 (cordierite, Cccm): size of the birefringence 0.011 (single crystal, at 589 nm).", "Measured on Mg2Al4Si5O18 (cordierite, Cccm): size of the birefringence 0.01."], "ground_state": {"method": "r²SCAN", "program": "dft", "energy_above_hull_meV_per_atom": 23, "magnetic_order": "none"}, "notes_on_the_results": {"notes": ["Every transition is moved up by 1.09 eV, which makes the least direct gap 6.27 eV, as in HSE06. That is also its band gap.", "The transition across r²SCAN's least direct gap, at Γ, is weak: its Kane energy 2|p|²/m is 0.03 eV, as a mean over polarisations. No transition at that point up to 3.0 eV higher has a mean Kane energy of 1 eV.", "Direct absorption that is under 1 per μm, but can still matter in a thick piece, begins at the least direct gap of 6.27 eV.", "Some polarisation reaches 1 per μm at 7.25 eV, and at 7.52 eV all of them do, a spread of 0.27 eV. The first polarisation lies at 35° from a and the last at 26° from b, 77° apart.", "Up to 13 eV, the mean ε₂, smoothed by 0.1 eV, has a peak of 2.7 at 11.8 eV.", "The remaining notes are on the crystal's structure and ground state.", "Another structure of this formula, one from the Materials Project in space group Cccm, lies 23 meV per atom below the crystal."]}, "run_times": {"this_property": ["HSE06 single point with band energies (58 atoms, 8 k-points, bands at 5 k-points): 2.4 min on 32 vCPUs (Intel Xeon).", "r²SCAN single point with independent-particle optics (58 atoms, 3×3×3 k-mesh, 328 bands, k·p interpolation between the k-points): 1.9 min on 16 vCPUs (Intel Xeon).", "r²SCAN single point with independent-particle optics (58 atoms, 3×3×3 k-mesh, 1 k-point for the optics, 107 empty bands): 1.9 min on 16 vCPUs (Intel Xeon).", "Together these used 2.3 vCPU-hours."]}}